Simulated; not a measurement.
{"formula": "La4IrAl", "space_group": "F-43m", "property": "Mössbauer parameters", "of": {"nucleus": "193Ir"}, "method": {"name": "r²SCAN", "program": "dft", "known_error": "These runs use the DFT code's usual PAW data, as the ground state did."}, "notes": ["The hyperfine field rests on the calculated magnetic order, leaves out its orbital and dipolar parts, which can be as large, and isn't given as a value. It has hardly been tested at this nucleus, and may be several times off.", "Spin–orbit coupling is left out, which can move the gradients at and beside Ir. In our tests it moved some heavy elements' by next to nothing, and Bi's in Bi₂Se₃ by over half.", "The gradients are those of the magnetic state, whose order, uneven filling of the orbitals or slight distortion can give a site a gradient or an asymmetry that the structure's symmetry forbids."], "caution": "The crystal's structure or ground state is in some doubt; see the notes after the results.", "values": {"sites": {"Ir": {"isomer_shift_mm_per_s": 2.84, "quadrupole_splitting_mm_per_s": 4.0, "Vzz_1e21_V_per_m2": 25.9, "asymmetry": 0, "Vzz_axis": "along ⟨111⟩", "contact_hyperfine_field_T": null}}}, "structure": {"cell": {"a": 14.155}, "sites": [["La", "16e", 0.0988, 0.0988, 0.0988], ["La", "24f", 0.3117, 0, 0], ["La", "24g", 0.5545, 0.25, 0.25], ["Ir", "16e", 0.8901, 0.8901, 0.8901], ["Al", "16e", 0.3227, 0.3227, 0.3227]], "relaxed_in": "r²SCAN", "starting_structure": "a calculated one from the Alexandria database"}, "ground_state": {"method": "r²SCAN", "program": "dft", "energy_above_hull_meV_per_atom": 4, "magnetic_order": "ferromagnetic", "kind_of_order_is_decided_in_this_method": false}, "notes_on_the_results": {"notes": ["The parameters are for atoms at rest. Velocities are for the γ ray of 73 keV. The splitting has the sign of eQVzz, for the ground level's tabulated quadrupole moment Q of +751 mb (Stone, IAEA, INDC(NDS)-0833, 2021).", "At Ir the calculation gives a contact hyperfine field of −4.2 T, counted as positive along the crystal's net spin moment.", "By Löwdin's projections in the DFT code, Ir's d orbitals hold 8.05 electrons, and dxy + dx²−y² − (dxz + dyz)/2 − dz² is −0.04, with z along the axis of Vzz. These counts move charge from anions to cations, so they compare only between sites with like neighbours, and to about 0.03 electron. A positive imbalance makes Vzz more positive, but uneven p orbitals, which aren't counted, often outweigh it.", "The isomer shift is against Ir metal, from the density at the nucleus by a straight line that is fitted to the measured shifts of 7 sites. So few sites make the known error itself unsure, and five of them are complex ions, which we calculated in salts of our own choice.", "The remaining notes are on the crystal's structure and ground state.", "The magnetic order is undecided, since the lowest states are too close to rank with confidence. DFT often gives a metal weak moments that the real one lacks, so this one's may not be real."]}, "run_times": {"this_property": ["r²SCAN single point with electric field gradients (24 atoms, 7×7×7 k-mesh, spin-polarised): 6.1 min on 16 vCPUs (Intel Xeon).", "r²SCAN single point with electric field gradients on a coarser k-mesh as a check (24 atoms, 5×5×5 k-mesh, spin-polarised): 7.9 min on 4 vCPUs (Intel Xeon).", "r²SCAN single point (24 atoms, 5×5×5 k-mesh, spin-polarised): 4.0 min on 16 vCPUs (Intel Xeon).", "Together these used 3.2 vCPU-hours."]}}